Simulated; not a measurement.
{"formula": "BaAg2SnSe4", "space_group": "I222", "property": "electric field gradients and quadrupole couplings", "method": {"name": "r²SCAN+rVV10", "program": "dft", "known_error": "In our tests on 74 crystals, 83 quadrupole couplings of various elements lay typically 10% from the measured ones, and within 25% four times in five, though small ones can be far off."}, "notes": ["The gradients are for atoms at rest. Vzz is the tensor's principal value of largest size. A coupling is the size of eQVzz/h, for the isotope's tabulated quadrupole moment Q (Stone, IAEA, INDC(NDS)-0833, 2021).", "Spin–orbit coupling is left out, which can move the gradients at and beside Sn. In our tests it moved some heavy elements' by next to nothing, and Bi's in Bi₂Se₃ by over half.", "The remaining notes are on the crystal's structure and ground state.", "r²SCAN+rVV10 puts Cu's and Ag's filled d levels too high, so such a compound's gap is typically 0.6 to 1.1 eV too narrow, and can close."], "caution": "Some of these results are doubtful; see the notes after them.", "structure": {"cell": {"a": 7.141, "b": 7.471, "c": 8.331}, "sites": [["Ag", "4i", 0, 0, 0.3207], ["Ba", "2b", 0.5, 0, 0], ["Sn", "2d", 0, 0.5, 0], ["Se", "8k", 0.2051, 0.3021, 0.174]], "relaxed_in": "r²SCAN+rVV10", "starting_structure": "a measured one from the Crystallography Open Database"}, "values": {"sites": {"Ag": {"Vzz_1e21_V_per_m2": -13.6, "asymmetry": 0.44}, "Ba": {"Vzz_1e21_V_per_m2": -2.28, "asymmetry": 0.53, "Vzz_axis": "along c", "isotope": "137Ba", "quadrupole_coupling_size_MHz": 13.0, "highest_NQR_line_MHz": 6.8}, "Sn": {"Vzz_1e21_V_per_m2": -0.85, "asymmetry": 0.83}, "Se": {"Vzz_1e21_V_per_m2": 26.3, "asymmetry": 0.75}}}, "ground_state": {"method": "r²SCAN+rVV10", "program": "dft", "energy_above_hull_meV_per_atom": 0, "magnetic_order": "none"}, "notes_on_the_results": {"notes": ["Where the asymmetry is near 1, Vzz's sign and axis say little."]}, "run_times": {"this_property": ["r²SCAN+rVV10 single point with electric field gradients (8 atoms, 192 k-points): 21 s on 4 vCPUs (AMD EPYC)."]}}